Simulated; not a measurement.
{"formula": "Ti2AsN", "space_group": "R3m", "property": "orbital make-up of the electronic states", "method": {"name": "r²SCAN, with Löwdin's projections of the states", "program": "our DFT code", "known_error": "In our tests on 61 crystals, our DFT code and VASP agreed within 0.05 eV on a centre and 1 point on a share nine times in ten, but another choice of orbitals often changes a share by 10 to 60% of itself, and typically moves a centre by 0.1 eV, or by 0.3 for an early metal's d and 0.7 for a metal's p."}, "notes": ["Our DFT code projects the states on free atoms' orbitals, made orthogonal by Löwdin's method, and our own script averages over energy, so counts and shares are approximate.", "A shell's centre is the mean energy of the middle 80% of its filled states, over all its element's atoms, and its marks are the means around their 10% and 90% points. Its count includes its share of the bonds, so a formally empty shell has one too.", "What a shell has below the lowest energy that is counted, as in the 2s bands of N, O and F, is left out, so its count can be short.", "Energies are from the Fermi level, and states are counted down to −12 eV, or −17 for As 4s. A shell may have gaps between its marks, so its centre is a mean and needn't be a level. Weight in a distant band can pull a mark far out, and the centre too.", "Densities of states are of both spins, and are converged to about 5%, except beside narrow peaks and in dips. Those at the Fermi level are averaged over about 0.1 eV, so beside a steep edge they take in its tail.", "The rest of the states lies in shells that aren't named, such as most elements' outer s, or in no orbital, as between the atoms. Most metals' empty p shells aren't projected on, so their neighbours' counts and shares take in part of that weight."], "values": {"filled_shells": {"Ti 3d": {"electrons_per_atom": 2.8, "centre_eV": -2.82, "lower_mark_eV": -6.1, "upper_mark_eV": -0.6}, "As 4s": {"electrons_per_atom": 1.6, "centre_eV": -11.61, "lower_mark_eV": -13.1, "upper_mark_eV": -8.4}, "As 4p": {"electrons_per_atom": 3.7, "centre_eV": -3.6, "lower_mark_eV": -6.1, "upper_mark_eV": -1.0}, "N 2p": {"electrons_per_atom": 4.1, "centre_eV": -5.43, "lower_mark_eV": -6.6, "upper_mark_eV": -3.9}}, "states_at_the_fermi_level_per_eV_per_atom": 0.16, "mean_states_per_eV_per_atom_in_ranges_from_the_fermi_level": {"−1.5 to 0 eV": 0.48, "−0.3 to 0 eV": 0.17, "0 to 0.3 eV": 0.23, "0 to 1.5 eV": 0.62}, "shares_at_the_fermi_level_percent": {"Ti 3d": 85, "As 4p": 5, "N 2p": 5, "As 4s": 1, "the rest": 4}, "states_at_the_fermi_level_per_eV_per_atom_of_its_element": {"Ti 3d": 0.27, "As 4s": 0.005, "As 4p": 0.034, "N 2p": 0.029}}, "structure": {"cell": {"a": 3.175, "c": 17.625}, "sites": [["Ti", "3a", 0, 0, 0], ["Ti", "3a", 0, 0, 0.2083], ["As", "3a", 0, 0, 0.438], ["N", "3a", 0, 0, 0.6081]], "relaxed_in": "r²SCAN", "starting_structure": "a calculated one from the Alexandria database"}, "ground_state": {"method": "r²SCAN", "program": "our DFT code", "energy_above_hull_meV_per_atom": 107, "magnetic_order": "none"}, "notes_on_the_results": {"notes": ["Within 1.5 eV of the Fermi level the density of states, per eV and atom and averaged over about 0.1 eV, is highest (1.26) at the upper end of that range. Within 1.5 eV of the Fermi level it is lowest (0.14) at −0.05 eV."]}, "run_times": {"this_property": ["Our DFT code, r²SCAN single point with density of states (4 atoms, 13×13×13 k-mesh, 24×24×24 k-mesh for the density of states): 17 s on 16 vCPUs (Intel Xeon)."]}}